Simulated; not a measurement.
{"material": "amorphous SiO₂/largely crystalline HfO₂ with an oxide layer of 75% Ba and 25% Lu", "family": "dipole layers between amorphous silica and largely crystalline hafnia", "design": {"dopant": "Ba", "codopant": "Lu", "share": 25}, "added_cations_1e14_per_cm2": {"Ba": 5.44, "Lu": 1.81}, "method": "Learned potentials made this structure. NEP89 quenched the two films, and PET-MAD relaxed them, and then, with every mass set to 25 u, melted the middle of the stack at 5000 K, held it at 3200 K for 4.5 ps, cooled it to 1400 K in 9 ps and then to 100 K, and relaxed it. r²SCAN at 500 eV (PAW, Γ point, dipole correction) then relaxed it for up to 12 steps, towards 0.12 eV/Å. Atoms tagged 0 stayed where the potentials put them, and those tagged 2 moved as one body. The undoped stacks' and crystalline oxides' values were calculated beforehand in the DFT code, with the same PAW files. A threshold shift is the vacuum step of a blank, which is the same stack with a layer of HfO₂, less this stack's.", "check_against_measurements": "This method missed its check: for six elements, differences between mean shifts were 0.32 V off, where 0.25 was allowed and predicting no change gives 0.44. That supports a large change's direction, and not its size. The other quantities are unchecked. No measured shift was compared for Ba. No measured shift was compared for Lu.", "limits": "There is no silicon channel, gate metal or fixed charge, and the layer was put at the interface by hand. The potentials have no explicit long-range electrostatics. PET-MAD's energies favour large dipoles more than r²SCAN's do, so it probably exaggerates differences between layers. The slab's free faces can set its gap. The melt's height is fixed by an assumed volume for each oxide, which the added thickness mostly repeats.", "note": "This is one small glass. Its step scatters from glass to glass by 0.6 to 1.2 V, depending on the layer, so only the mean of many is a prediction. A state's shares are as the DFT code divides it among the atoms, and another division would give other shares.", "zero_of_the_shifts": "The blank only adds HfO₂ to HfO₂, which should shift nothing, yet its vacuum step lies 0.26 ± 0.05 V from that of the stack with no layer, for an unknown cause. So the zero of these shifts is unsure by about that much, and those from the blank were mostly more negative than the measured ones.", "threshold_shift_of_all_cells_V": {"mean": -1.091, "standard_error": 0.083, "cells": 128, "mean_from_the_stack_with_no_layer": -0.827}, "r2SCAN": {"vacuum_step_hafnia_less_silica_eV": -0.007, "slab_gap_eV": 3.964, "highest_filled_state_shares": {"O": 0.92, "Si": 0.0, "Hf": 0.02, "Ba": 0.02, "Lu": 0.04}, "lowest_empty_state_shares": {"O": 0.58, "Si": 0.1, "Hf": 0.15, "Ba": 0.17, "Lu": 0.01}, "threshold_shift_V": -1.389, "largest_force_left_eV_per_angstrom": 0.136, "dopants": {"Ba": {"effective_coordination_number": 5.87, "oxygen_bond_angstrom": 2.72, "share_of_its_oxygens_on_Si": 0.45, "share_of_its_oxygens_on_Hf": 0.71}, "Lu": {"effective_coordination_number": 5.26, "oxygen_bond_angstrom": 2.174, "share_of_its_oxygens_on_Si": 0.73, "share_of_its_oxygens_on_Hf": 0.45}}, "Si_O_Si_bridges": 41, "oxygens_on_one_Si": 14, "O_O_bonds": 0}, "structure_from_the_learned_potentials": {"cell_angstrom": [10.5, 10.5, 30.0], "elements": "O O Si O Si O O O O O Si Si O O O O O O O Si O O Si O O O O O Si O O O O Si O Si O Si O O Si O O O Si O O O Si O Si Si Si Si Si O O O O O O O O O Si Si Si Si O Si O Si O O O Hf O O O O O O O Hf Hf O O O O O Hf Hf O O O O O O Hf Hf O O Hf O Hf O O Hf Hf O Hf Hf O O Hf O Hf O O Hf O O O O O O Hf O Hf O O Hf O O O Hf O Hf Hf O O Hf Hf O Ba O O O Lu O O O Ba Lu Ba Ba O O Ba Ba O", "tags": "11101100100001111100010011001010101110101001101101000000001100000111111121221212111222211121221111211111122112211222122221212222112211121122211211111111111111111", "positions_angstrom": [[3.166, 3.044, 12.118], [10.124, 4.282, 9.587], [1.098, 0.751, 9.358], [2.556, 7.418, 8.947], [6.097, 3.224, 16.391], [1.545, 8.758, 12.647], [2.048, 0.667, 8.12], [3.734, 3.728, 6.186], [1.353, 9.75, 9.971], [0.396, 8.59, 7.902], [4.088, 7.032, 8.597], [5.14, 9.681, 7.068], [4.251, 5.845, 7.509], [7.011, 6.526, 11.296], [6.064, 4.403, 12.658], [8.709, 4.602, 11.995], [0.434, 7.471, 10.48], [0.564, 3.628, 11.962], [7.866, 5.01, 7.798], [4.957, 4.532, 6.871], [5.914, 10.472, 8.269], [8.084, 0.02, 9.76], [1.022, 4.642, 8.76], [4.654, 8.32, 7.807], [9.058, 2.231, 10.89], [6.262, 8.875, 10.338], [7.579, 8.41, 8.098], [7.849, 2.363, 8.537], [9.418, 7.355, 16.472], [9.134, 9.117, 6.026], [8.021, 6.54, 13.841], [1.551, 3.405, 7.848], [7.051, 4.189, 10.168], [1.189, 8.236, 9.251], [9.39, 8.338, 15.131], [0.363, 7.797, 12.138], [5.128, 8.041, 12.474], [7.139, 3.821, 8.617], [5.303, 0.186, 12.928], [9.204, 5.132, 5.654], [1.972, 3.335, 11.137], [6.347, 9.361, 5.992], [3.873, 10.435, 6.395], [2.107, 4.549, 10.008], [5.785, 7.531, 11.075], [7.524, 7.031, 5.911], [5.554, 2.422, 15.116], [1.655, 1.852, 10.413], [2.306, 0.413, 6.536], [1.063, 1.079, 16.711], [7.704, 5.474, 6.249], [7.001, 9.549, 9.092], [0.225, 5.644, 6.042], [2.143, 3.384, 6.306], [7.676, 8.526, 6.473], [5.615, 3.677, 8.088], [6.231, 4.824, 5.842], [2.024, 1.841, 5.803], [4.77, 6.772, 10.034], [10.15, 1.114, 8.81], [0.423, 7.21, 5.586], [0.58, 5.734, 7.636], [1.295, 9.807, 5.871], [1.266, 4.502, 5.478], [0.193, 8.676, 6.311], [5.539, 9.277, 13.584], [8.468, 8.068, 13.757], [8.739, 1.45, 9.507], [7.142, 9.013, 14.007], [9.707, 3.707, 11.058], [2.829, 2.853, 15.432], [7.093, 4.935, 11.608], [9.273, 6.889, 22.688], [0.323, 2.93, 20.351], [7.524, 9.642, 24.461], [5.776, 8.353, 24.082], [4.073, 0.444, 20.896], [2.278, 4.369, 22.498], [2.117, 7.723, 19.76], [4.028, 1.959, 24.52], [2.611, 2.597, 19.18], [9.518, 0.398, 18.715], [4.406, 8.532, 19.94], [9.28, 3.11, 24.086], [0.525, 0.525, 22.987], [5.782, 4.361, 22.501], [0.529, 1.959, 24.515], [1.318, 4.89, 15.77], [9.745, 7.989, 19.799], [7.739, 5.638, 20.87], [9.274, 8.354, 24.08], [9.175, 9.854, 20.352], [4.021, 9.643, 24.456], [7.525, 7.201, 24.508], [5.807, 0.252, 18.421], [7.33, 2.38, 17.04], [3.858, 5.295, 20.665], [6.945, 4.598, 16.184], [7.525, 5.77, 22.982], [3.148, 4.691, 16.572], [7.518, 0.559, 20.894], [0.023, 3.172, 17.679], [5.813, 10.009, 20.191], [4.595, 9.0, 14.872], [2.562, 9.605, 20.375], [4.023, 7.203, 24.508], [4.025, 4.398, 24.453], [2.092, 4.09, 20.312], [0.811, 1.433, 18.79], [0.521, 9.644, 24.452], [4.024, 5.772, 22.982], [8.692, 3.988, 17.203], [7.358, 8.685, 20.095], [7.53, 1.957, 24.522], [4.026, 0.525, 22.994], [0.527, 4.4, 24.449], [0.598, 6.751, 18.975], [5.779, 9.612, 22.503], [2.276, 6.891, 22.684], [5.78, 3.107, 24.088], [2.278, 1.639, 22.699], [8.144, 7.798, 17.377], [5.775, 6.885, 22.691], [9.318, 5.569, 18.682], [2.273, 9.615, 22.498], [9.278, 4.364, 22.498], [2.278, 3.111, 24.084], [5.779, 1.636, 22.706], [0.816, 2.839, 15.861], [5.924, 6.43, 18.736], [9.276, 1.64, 22.702], [7.527, 0.522, 22.995], [0.516, 5.534, 20.771], [4.811, 3.569, 17.374], [4.047, 5.284, 14.908], [2.274, 8.355, 24.077], [3.667, 6.637, 17.176], [3.954, 6.704, 19.181], [0.525, 5.774, 22.976], [7.53, 4.398, 24.456], [9.27, 9.614, 22.501], [9.311, 4.278, 20.399], [7.74, 6.931, 19.319], [0.526, 7.204, 24.504], [2.19, 7.501, 14.891], [0.618, 0.116, 20.798], [2.211, 10.447, 18.695], [2.133, 5.274, 18.635], [4.47, 3.577, 13.747], [9.362, 8.46, 12.461], [9.256, 5.795, 16.086], [8.077, 3.447, 19.146], [3.782, 0.71, 16.724], [9.616, 5.138, 14.064], [3.129, 0.08, 11.932], [5.682, 3.118, 19.984], [0.377, 7.577, 17.132], [9.493, 3.26, 15.168], [5.971, 6.86, 15.86], [7.939, 0.034, 16.727], [0.453, 6.446, 13.047]]}, "structure_after_r2SCAN": {"cell_angstrom": [10.5, 10.5, 30.0], "elements": "O O Si O Si O O O O O Si Si O O O O O O O Si O O Si O O O O O Si O O O O Si O Si O Si O O Si O O O Si O O O Si O Si Si Si Si Si O O O O O O O O O Si Si Si Si O Si O Si O O O Hf O O O O O O O Hf Hf O O O O O Hf Hf O O O O O O Hf Hf O O Hf O Hf O O Hf Hf O Hf Hf O O Hf O Hf O O Hf O O O O O O Hf O Hf O O Hf O O O Hf O Hf Hf O O Hf Hf O Ba O O O Lu O O O Ba Lu Ba Ba O O Ba Ba O", "tags": "11101100100001111100010011001010101110101001101101000000001100000111111121221212111222211121221111211111122112211222122221212222112211121122211211111111111111111", "positions_angstrom": [[3.237, 3.16, 12.155], [10.129, 4.238, 9.541], [1.162, 0.748, 9.403], [2.556, 7.418, 8.947], [6.832, 3.224, 16.114], [1.797, 8.413, 12.566], [2.048, 0.667, 8.12], [3.734, 3.728, 6.186], [1.363, 9.738, 10.007], [0.396, 8.59, 7.902], [4.088, 7.032, 8.597], [5.14, 9.681, 7.068], [4.251, 5.845, 7.509], [7.104, 6.565, 11.158], [6.246, 4.484, 12.667], [8.776, 4.649, 11.868], [0.454, 7.384, 10.425], [0.61, 3.552, 11.903], [7.866, 5.01, 7.798], [4.957, 4.532, 6.871], [5.914, 10.472, 8.269], [8.108, 0.016, 9.724], [1.022, 4.642, 8.76], [4.654, 8.32, 7.807], [9.035, 2.235, 10.903], [6.264, 8.903, 10.34], [7.579, 8.41, 8.098], [7.849, 2.363, 8.537], [9.927, 7.452, 16.317], [9.134, 9.117, 6.026], [8.102, 6.724, 13.774], [1.551, 3.405, 7.848], [7.01, 4.178, 10.152], [1.189, 8.236, 9.251], [9.644, 8.452, 15.013], [0.479, 7.619, 12.101], [5.278, 7.989, 12.506], [7.139, 3.821, 8.617], [5.189, 0.151, 12.945], [9.204, 5.132, 5.654], [2.057, 3.348, 11.133], [6.347, 9.361, 5.992], [3.873, 10.435, 6.395], [2.122, 4.562, 9.993], [5.832, 7.538, 11.054], [7.524, 7.031, 5.911], [6.191, 2.327, 14.959], [1.798, 1.831, 10.433], [2.306, 0.413, 6.536], [1.598, 1.081, 16.59], [7.704, 5.474, 6.249], [7.001, 9.549, 9.092], [0.225, 5.644, 6.042], [2.143, 3.384, 6.306], [7.676, 8.526, 6.473], [5.615, 3.677, 8.088], [6.231, 4.824, 5.842], [2.024, 1.841, 5.803], [4.788, 6.789, 10.032], [10.207, 1.151, 8.879], [0.423, 7.21, 5.586], [0.58, 5.734, 7.636], [1.295, 9.807, 5.871], [1.266, 4.502, 5.478], [0.193, 8.676, 6.311], [5.694, 9.274, 13.555], [8.658, 8.209, 13.67], [8.755, 1.456, 9.51], [7.364, 9.219, 13.81], [9.76, 3.678, 11.022], [3.402, 2.71, 15.314], [7.171, 4.993, 11.526], [10.005, 6.92, 22.58], [1.083, 2.965, 20.201], [8.256, 9.673, 24.353], [6.508, 8.384, 23.974], [4.798, 0.544, 20.78], [3.01, 4.4, 22.39], [2.762, 7.89, 19.539], [4.76, 1.99, 24.412], [3.276, 2.954, 18.636], [10.202, 0.402, 18.62], [5.081, 8.593, 19.914], [10.012, 3.142, 23.978], [1.257, 0.556, 22.879], [6.514, 4.392, 22.393], [1.261, 1.99, 24.407], [1.99, 4.796, 16.045], [10.41, 8.021, 19.691], [8.476, 5.665, 20.772], [10.006, 8.385, 23.972], [9.867, 9.876, 20.272], [4.753, 9.674, 24.348], [8.257, 7.233, 24.4], [6.518, 0.216, 18.29], [8.037, 2.472, 16.905], [4.557, 5.33, 20.567], [7.707, 4.541, 15.671], [8.257, 5.801, 22.874], [3.801, 4.548, 16.818], [8.23, 0.605, 20.78], [0.545, 3.137, 17.581], [6.516, 10.049, 20.096], [4.934, 8.894, 14.931], [3.257, 9.707, 20.275], [4.755, 7.235, 24.4], [4.758, 4.43, 24.346], [2.776, 4.167, 20.174], [1.438, 1.463, 18.628], [1.253, 9.676, 24.344], [4.756, 5.804, 22.874], [9.359, 4.055, 17.122], [8.044, 8.706, 20.059], [8.262, 1.988, 24.415], [4.758, 0.556, 22.886], [1.259, 4.431, 24.341], [1.246, 6.861, 18.79], [6.511, 9.643, 22.395], [3.008, 6.923, 22.576], [6.512, 3.139, 23.98], [3.01, 1.671, 22.592], [8.713, 7.829, 17.324], [6.507, 6.917, 22.583], [10.01, 5.619, 18.563], [3.005, 9.646, 22.39], [10.01, 4.396, 22.39], [3.01, 3.142, 23.976], [6.511, 1.667, 22.598], [1.417, 2.873, 15.751], [6.579, 6.471, 18.691], [10.008, 1.671, 22.594], [8.259, 0.554, 22.887], [1.222, 5.589, 20.65], [5.674, 3.641, 17.206], [4.549, 5.12, 15.0], [3.006, 8.387, 23.969], [4.304, 6.552, 17.175], [4.607, 6.782, 19.149], [1.257, 5.806, 22.868], [8.262, 4.429, 24.348], [10.002, 9.646, 22.393], [10.032, 4.328, 20.297], [8.404, 6.976, 19.244], [1.258, 7.235, 24.396], [2.677, 7.027, 14.698], [1.318, 0.152, 20.692], [2.974, 10.656, 18.63], [2.773, 5.435, 18.626], [4.767, 3.427, 13.762], [9.601, 8.516, 12.388], [9.841, 5.891, 15.93], [8.752, 3.528, 19.057], [4.438, 0.642, 16.57], [9.415, 5.053, 14.002], [2.859, 0.13, 12.357], [6.398, 3.149, 19.845], [0.91, 7.696, 16.935], [10.121, 3.287, 15.035], [6.439, 6.823, 15.869], [8.603, 0.09, 16.66], [0.403, 6.265, 12.985]]}, "run_times": ["melt and quench of 2 cells with the learned potential PET-MAD, 64 runs (161 atoms): 1,954 to 5,116 s each on 4 vCPUs (AMD EPYC, Intel Xeon).", "r²SCAN relaxation, 128 runs (161 atoms): 110 to 1,022 s each on 16 vCPUs (AMD EPYC, Intel Xeon).", "HSE06 single point, 4 runs (161 atoms): 421 to 685 s each on 16 vCPUs (AMD EPYC, Intel Xeon)."]}